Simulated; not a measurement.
{"formula": "Sr2GaTaO6", "space_group": "I4/m", "property": "shifts of the vibrations at Γ with pressure", "method": {"name": "harmonic modes at Γ, from force constants by perturbation theory in r²SCAN, in cells with 2% less and more volume, with the shape and atoms relaxed", "program": "The DFT code, with our own scripts for the modes and their slopes", "known_error": "In our tests on 14 insulators without moments, half of 62 measured slopes, all under 10 cm⁻¹ per GPa, were met within 0.4, and nine in ten within 1.1."}, "notes": ["A Grüneisen parameter is −d ln ν/d ln V, and a slope is that times the frequency over the bulk modulus, both at zero pressure and 0 K.", "Under 50 cm⁻¹ neither a Grüneisen parameter nor a slope counts as a value, since a small error in the forces can change them much.", "In our tests, two codes' Grüneisen parameters differed by up to 0.15 for lines above 170 cm⁻¹, and mostly by up to 0.4 for those from 90 to 150, and none under 90 was compared. For a line near 90 cm⁻¹ that pressure softens fast, they were −5.9 and −4.4.", "Polar modes are taken at their transverse frequencies.", "The values leave out spin–orbit coupling.", "The remaining notes are on the crystal's structure and ground state.", "In a wide-gap oxide of Ti, V, Nb, Ta, Mo or W, the gap in r²SCAN is typically 0 to 15% below the measured edge of absorption, by our tests.", "With spin–orbit coupling a gap in r²SCAN is usually too narrow, so it needn't be nearer the real one than the gap without."], "caution": "Some of these results are doubtful; see the notes after them.", "structure": {"cell": {"a": 5.561, "c": 7.927}, "sites": [["Sr", "4d", 0, 0.5, 0.25], ["Ga", "2a", 0, 0, 0], ["Ta", "2b", 0, 0, 0.5], ["O", "4e", 0, 0, 0.2503], ["O", "8h", 0.2222, 0.2777, 0]], "relaxed_in": "r²SCAN", "starting_structure": "a measured one from the Crystallography Open Database"}, "values": {"highest_mode_slope_cm-1_per_GPa": 6.0, "highest_mode_gruneisen_parameter": 1.27, "least_gruneisen_parameter_of_modes_from_50_cm-1": 0.74, "modes": [{"frequency_cm-1": 19, "symmetry": "Eg", "allowed_in": "Raman", "gruneisen_parameter": null, "slope_cm-1_per_GPa": null, "kinetic_energy_and_motion": "O 98%"}, {"frequency_cm-1": 135, "symmetry": "Eu", "allowed_in": "infrared", "gruneisen_parameter": 3.5, "slope_cm-1_per_GPa": 2.7, "kinetic_energy_and_motion": "Sr 65%, O 16%"}, {"frequency_cm-1": 138, "symmetry": "Ag", "allowed_in": "Raman", "gruneisen_parameter": 4.4, "slope_cm-1_per_GPa": 3.4, "kinetic_energy_and_motion": "O 100%"}, {"frequency_cm-1": 138, "symmetry": "Eg", "allowed_in": "Raman", "gruneisen_parameter": 2.8, "slope_cm-1_per_GPa": 2.1, "kinetic_energy_and_motion": "Sr 98%"}, {"frequency_cm-1": 143, "symmetry": "Bg", "allowed_in": "Raman", "gruneisen_parameter": 2.9, "slope_cm-1_per_GPa": 2.3, "kinetic_energy_and_motion": "Sr 100%"}, {"frequency_cm-1": 149, "symmetry": "Au", "allowed_in": "infrared", "gruneisen_parameter": 3.7, "slope_cm-1_per_GPa": 3.0, "kinetic_energy_and_motion": "Sr 66%, Ta 17%"}, {"frequency_cm-1": 241, "symmetry": "Eu", "allowed_in": "infrared", "gruneisen_parameter": 1.97, "slope_cm-1_per_GPa": 2.6, "kinetic_energy_and_motion": "O 56%, Ga 33%"}, {"frequency_cm-1": 249, "symmetry": "Au", "allowed_in": "infrared", "gruneisen_parameter": 2.52, "slope_cm-1_per_GPa": 3.5, "kinetic_energy_and_motion": "O 57%, Ga 39%"}, {"frequency_cm-1": 267, "symmetry": "Eu", "allowed_in": "infrared", "gruneisen_parameter": 0.95, "slope_cm-1_per_GPa": 1.4, "kinetic_energy_and_motion": "O 92%"}, {"frequency_cm-1": 277, "symmetry": "Bu", "allowed_in": "neither Raman nor infrared", "gruneisen_parameter": 1.25, "slope_cm-1_per_GPa": 1.9, "kinetic_energy_and_motion": "O 100%"}, {"frequency_cm-1": 281, "symmetry": "Au", "allowed_in": "infrared", "gruneisen_parameter": 1.0, "slope_cm-1_per_GPa": 1.6, "kinetic_energy_and_motion": "Ta 43%, Ga 42%"}, {"frequency_cm-1": 287, "symmetry": "Eu", "allowed_in": "infrared", "gruneisen_parameter": 1.5, "slope_cm-1_per_GPa": 2.4, "kinetic_energy_and_motion": "Ga 47%, Ta 34%, O 20%"}, {"frequency_cm-1": 437, "symmetry": "Eg", "allowed_in": "Raman", "gruneisen_parameter": 0.74, "slope_cm-1_per_GPa": 1.8, "kinetic_energy_and_motion": "O 100%"}, {"frequency_cm-1": 438, "symmetry": "Bg", "allowed_in": "Raman", "gruneisen_parameter": 0.78, "slope_cm-1_per_GPa": 1.9, "kinetic_energy_and_motion": "O 100%"}, {"frequency_cm-1": 570, "symmetry": "Ag", "allowed_in": "Raman", "gruneisen_parameter": 2.27, "slope_cm-1_per_GPa": 7.2, "kinetic_energy_and_motion": "O 100%; stretches Ta–O and Ga–O"}, {"frequency_cm-1": 571, "symmetry": "Bg", "allowed_in": "Raman", "gruneisen_parameter": 2.3, "slope_cm-1_per_GPa": 7.3, "kinetic_energy_and_motion": "O 100%; stretches Ta–O and Ga–O"}, {"frequency_cm-1": 616, "symmetry": "Eu", "allowed_in": "infrared", "gruneisen_parameter": 1.87, "slope_cm-1_per_GPa": 6.4, "kinetic_energy_and_motion": "O 98%; stretches Ta–O and Ga–O"}, {"frequency_cm-1": 618, "symmetry": "Au", "allowed_in": "infrared", "gruneisen_parameter": 1.82, "slope_cm-1_per_GPa": 6.3, "kinetic_energy_and_motion": "O 98%; stretches Ta–O and Ga–O"}, {"frequency_cm-1": 854, "symmetry": "Ag", "allowed_in": "Raman", "gruneisen_parameter": 1.27, "slope_cm-1_per_GPa": 6.0, "kinetic_energy_and_motion": "O 100%; stretches Ta–O and Ga–O"}], "bulk_modulus_GPa": 180, "percent_change_of_axes_for_1_percent_of_volume": {"a": 0.36, "c": 0.29}}, "ground_state": {"method": "r²SCAN", "program": "dft", "energy_above_hull_meV_per_atom": 0, "magnetic_order": "none"}, "notes_on_the_results": {"notes": ["The line at 19 cm⁻¹ would turn imaginary within the range of volume, so its slope holds only close to the relaxed crystal.", "The lowest frequency is too near zero to tell whether the crystal would distort, since for such a vibration a real one under 20 cm⁻¹ can't be told from an imaginary one.", "In its harmonic spectrum, by frozen waves, a mode at Γ or on the zone's boundary is too soft, beside the calculation's noise, to be sure of its frequency or that it's real."]}, "run_times": {"this_property": ["r²SCAN relaxation in a fixed cell, 5 runs (10 atoms, 300 k-points): from 5 s (1 step) to 7 s (3 steps) on 16 vCPUs, summing to 32 s.", "r²SCAN DFPT Γ-point phonons with their ground state, 3 runs (10 atoms, 4×4×4 k-mesh): 10 to 13 s each on 16 vCPUs (AMD EPYC), summing to 35 s.", "Together these used 18 vCPU-minutes."]}}